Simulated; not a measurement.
{"formula": "ZnCoP2O7", "space_group": "P2_1/c", "property": "surface energy and band edges", "of": {"face": "(0 0 1)", "termination": "O, with O (out of CoO2) at 0.47 Å, P at 1.03 Å, O at 1.70 Å, CoO (out of CoO2) at 2.16 Å, O at 2.28 Å and ZnO at 2.85 Å beneath it as cut"}, "method": {"name": "r²SCAN+U (U = 2.3 eV on Co) on a slab", "program": "dft"}, "notes": ["The cut isn't flat, but goes round some atoms.", "The cut breaks 10.3 Co–O (2.13 to 2.18 Å) and 6.8 Zn–O (2.02 to 2.09 Å) bonds per nm², for the two new faces together.", "The slab is bare and stoichiometric. A learned potential (PET-OMat) chose its cut and starting positions, from which r²SCAN+U relaxed it, with its middle held.", "The remaining notes are on the crystal's structure and ground state.", "In our tests on oxides, the gap in r²SCAN with a U missed measured ones by 0.5 eV on average, and was about as often too wide as too narrow.", "r²SCAN+U can choose the wrong magnetic order, or give one to a crystal that really has none."], "caution": "Some of these results are doubtful; see the notes after them.", "structure": {"cell": {"a": 6.991, "b": 8.36, "c": 9.011, "beta": 113.16}, "sites": [["Zn", "4e", 0.1947, 0.058, 0.3161], ["Co", "4e", 0.2685, 0.0737, 0.8926], ["P", "4e", 0.0321, 0.7236, 0.9681], ["P", "4e", 0.4385, 0.7318, 0.258], ["O", "4e", 0.0179, 0.0899, 0.6566], ["O", "4e", 0.0543, 0.6135, 0.3997], ["O", "4e", 0.1237, 0.2317, 0.4515], ["O", "4e", 0.2493, 0.6692, 0.0999], ["O", "4e", 0.3803, 0.2398, 0.2965], ["O", "4e", 0.385, 0.61, 0.8097], ["O", "4e", 0.474, 0.5985, 0.3818]], "relaxed_in": "r²SCAN+U (U = 2.3 eV on Co)", "starting_structure": "a calculated one from the Materials Project", "slab": {"atoms": 88, "thickness_A": 16.6, "surface_cell": {"a": 6.99, "b": 8.36, "gamma": 90.0}}}, "values": {"surface_energy_J_per_m2": null, "ionisation_energy_eV": null, "electron_affinity_eV": null}, "ground_state": {"method": "r²SCAN+U", "program": "dft", "energy_above_hull_meV_per_atom": 0, "magnetic_order": "antiferromagnetic"}, "notes_on_the_results": {"notes": ["More than 3.5 Å below the face, neighbouring atoms move 0.6 Å against each other as the slab relaxes, so it may no longer be a piece of this crystal. So its figures are unreliable, and none is given as a value.", "In the slab, the orbitals that have a U started from the crystal's own filling. The free atoms were slightly shaken. Some or all of the outer Co ions ended in another filling than the crystal's. The outer ions' other fillings weren't searched, and one may lie lower.", "The remaining notes are on the crystal's structure and ground state.", "Learned potentials relaxed some other structures of this formula and put them higher, and DFT didn't calculate them, so one may still be lower."], "on_the_method": {"known_error": "None applies, since it gives no value."}}, "run_times": {"this_property": ["The learned potential PET-OMat, first guess at the structure, which DFT may not use (44 atoms): 20 s on 4 vCPUs (AMD EPYC).", "The learned potential PET-OMat, screening and relaxations of candidate slabs, 4 runs: from 2.6 min (at most 96 atoms, 1 face) to 17 min (at most 200 atoms, 9 faces) on 16 vCPUs (AMD EPYC), summing to 29 min.", "r²SCAN+U relaxation in a fixed cell, 7 runs (spin-polarised): from 56 s (44 atoms, 3×3×3 k-mesh, 6 steps) to 29 min (132 atoms, 4 k-points, cell with vacuum, 11 steps) on 16 vCPUs, summing to 55 min.", "r²SCAN+U single point, 8 runs (spin-polarised): from 13 s (44 atoms, 3×3×3 k-mesh) to 5.8 min (132 atoms, 9 k-points, cell with vacuum) on 16 vCPUs, summing to 16 min.", "r²SCAN+U single point with band energies, 3 runs (spin-polarised): from 20 s (44 atoms, 12 k-points, bands at 1 k-point) to 9.8 min (132 atoms, 9 k-points, bands at 20 k-points, cell with vacuum) on 16 vCPUs (Intel Xeon), summing to 11 min.", "HSE06 single point with band energies (44 atoms, 12 k-points, bands at 2 k-points, spin-polarised): 4.0 min on 16 vCPUs (Intel Xeon).", "HSE06 single point (88 atoms, 4 k-points, spin-polarised, cell with vacuum): 3.2 h on 32 vCPUs (Intel Xeon).", "Together these used 132 vCPU-hours.", "These runs were for 3 cuts of its faces together."]}}